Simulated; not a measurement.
{"title": "A matched pair for the selective deposition of Ru: Ru(dmpd)₂, with SiMe₃(NMe₂) as the inhibitor, on Ru(0001) and on Si₃N₄", "precursor": "Ru(dmpd)₂ [bis(2,4-dimethylpentadienyl)ruthenium]", "inhibitor": "SiMe₃(NMe₂) [(dimethylamino)trimethylsilane]", "co-reactant": "H₂ [hydrogen]", "series": ["Selective deposition: each precursor, after SiMe₃(NMe₂) [(dimethylamino)trimethylsilane], on two surfaces. The first is bare Ru(0001), and the second is amorphous Si₃N₄ with 4.3 NH₂ and 4.3 NH per nm²", "Selective deposition: Ru(dmpd)₂ [bis(2,4-dimethylpentadienyl)ruthenium], after each inhibitor, on two surfaces. The first is bare Ru(0001), and the second is amorphous Si₃N₄ with 4.3 NH₂ and 4.3 NH per nm²"], "method": "Plane-wave PAW DFT, on periodic slabs. Learned potentials quenched any glass and proposed the poses and paths, and r²SCAN+rVV10 refined the lowest, so it gives the structures, bond lengths and charges. The other functionals' energies are single points on those structures, with hybrids only where the slab has a gap. A lower pose or path may exist, and only a few sorts of first reaction were searched. On a layer those were up to three sorts at what is left of the surface, and one attack on the inhibitor.", "known_errors": "Such calculations failed our test of whether they predict a measured selectivity. A kinetic rule, which we fixed beforehand, turned their energies into a call of growth on one surface, on the other, or with no selectivity. It was right for 22 of 50 published cases (44%), where always saying “no selectivity” is right for 25. Of the 25 selective cases it got 6 and had 3 backwards, and it called 9 of the other 25 selective. Where all the functionals agreed it was right for 19 of 38. On 24 further cases it got 11, as does that same guess. This tests the slabs, the energies and that rule together, and says nothing of any one energy's accuracy. The simpler comparisons of rates that are given here weren't tested themselves, and neither they nor the methods' agreement should be read as a forecast of whether or where a film grows. Each surface is one small, ideal patch, which is taken to stay as it is. A rate is that of the most reactive site that was found, however scarce, so a face with few such sites can seem as reactive as one with many. Steps, grain boundaries, dirt, later reactions, the precursor's decomposition in the gas and the growth of nuclei are left out, so a ratio of first steps' rates isn't a film's selectivity. This method's transition states missed our check against measurements: r²SCAN+rVV10 put 18 of 19, mostly of small molecules on silicon and metals, lower against the gas than experiments do, and was off by 0.38 eV on average (76% of their mean size, or 3.7 decades in a rate at 250 °C), and rev-vdW-DF2 by 0.30 eV (59%). A second check judged r²SCAN+rVV10's mean errors by pass marks that we fixed beforehand. Its measurements are mostly of small molecules, and its desorptions mostly of weakly bound ones, near 200 K. The 55 free-energy barriers to desorption from metals were 22% off, mostly too high, which passes, but is no better than guessing one value for all (rev-vdW-DF2 was 30% off, mostly too low, and misses). Without Au and Ag r²SCAN+rVV10's error is 32%, which would miss. The 31 on bare oxides and graphite were 18% off, which passes (rev-vdW-DF2 was 29% off, and misses). The 20 prefactors of desorption were 1.5 decades off, mostly too high, which only just passes, but is no better than guessing one value for all. The 16 free-energy barriers to a first reaction on metals were 26% off, mostly too low, which misses (rev-vdW-DF2 was 26% off, mostly too low, and misses). The 14 free-energy barriers to a layer's decomposition on metals were 51% off, mostly too high, which misses, and is no better than guessing one value for all (rev-vdW-DF2 was 50% off, and misses). The worst was four times too high, in a perfect layer that left its fragments no free site, and 3 more layers gave no value. The 10 chances that a precursor reacts at a collision were 4.2 decades off, too high in 8, which misses, and is no better than guessing one value for all (rev-vdW-DF2 was 4.0 decades off, too high in 8, and misses). About half of those references are our estimates from the dose that saturates a face, whereas the calculation is for its best site. The 12 chances that H₂ or CH₄ reacts at a collision with a metal were 1.6 decades off, too high in 12, which passes (rev-vdW-DF2 was 1.0 decades off, too high in 10, and passes). The 43 full layers' densities were 27% off, which misses. On metals the outcome was right for 42 of 43 molecules that react on heating, and 18 of 27 that leave whole, which misses. Another 5 of its slowest cases hadn't ended. No rate was checked for a precursor of Mo, Ru or Hf, on a native oxide, or for any precursor on a layer. The Si₃N₄ slab isn't in its lowest form. The values here count from the slab as it was prepared, unless they say otherwise.", "definitions": "Energies are electronic ones, in eV, with no zero-point term. A binding energy, a top and a reaction energy count from the surface and the molecule apart, and are negative where they lie lower. A reaction's top is its highest saddle, or what stands in for one, and its products may lie higher still. Its barrier is that top above the whole molecule's bound state, as it's given. No barrier was searched between that state and the gas or a path's start, so the desorption barrier is taken as the binding's size. A reaction's values are those of the site where its path was followed, and its product may lie lower at another. A table of the fastest reaction's rates takes each method's own fastest at each temperature. But on a layer each reaction's way in from the gas was followed too, and gives the top where it's the harder step. A layer's loss counts from the intact layer, with any co-reactant apart. It's that of one of the better-held molecules, so a weaker one may go sooner, and the last ones later. A method that has no value for it is given r²SCAN+rVV10's in the fates. Those and the uptakes are a freshly dosed layer's, before any co-reactant. A star marks what is bound to the surface, and ·H a molecule or ligand that has taken up a hydrogen.", "rates": {"about": "Rates are by transition-state theory, from each named method's energies on r²SCAN+rVV10's structures, with a value for each temperature. The spread is the range of the methods' logarithms. rev-vdW-DF2 and optB88-vdW are close kin, so their agreement shows little. Gases are ideal, with their translation, rigid rotation, symmetry number and spin. Calculated vibrations are r²SCAN+rVV10's harmonic ones, of the whole molecule and of the surface's light atoms that it engages. A small imaginary one counts as real, and any under 50 cm⁻¹ is raised to that. Estimated vibrations come from a rule of ours, which turns a gas's rigid motions into soft vibrations and is fitted to calculated ones, so their prefactors are only typical ones. On 919 calculated states, most of them outside that fit, it misses the free energy's thermal part by 12% on average (about 13-fold in a rate at 280 °C), and by far more with bulky ligands, so it's shifted to match a like calculated state where there is one. For a bulky precursor that is bonded or reacting on an insulator's layer, that shift instead comes from fits of ours to how tightly its structure is held, made on about 4,000 calculated states. With each face left out in turn, they miss those states' thermal part by 5% on average (about threefold in a rate at 250 °C). They're less sure in the most crowded states, and at a top that is no saddle. On a conductor's layer the same fits are used, and are less sure, since they were made on insulators. They're corrected there by half of their mean miss on the clean face, for that precursor or else for others. Every site is taken to cover 0.2 nm², to match the calculated one, to ignore its neighbours and to trap each molecule that strikes it while it's empty. Desorption follows from that by detailed balance. “At once” marks a constant over kT/h, about 10¹³ s⁻¹, where this theory fails and no spread is given. A reaction's rate is how fast an unreacted site is converted for good, if that were its only reaction. A product can fall back until its by-product leaves, or until a further step uses it up, which is assumed to take a second. Only the time that a site spends unreacted is counted, so a rate can exceed that step's. A layer's group that leaves as a molecule counts as lost only once it's in the gas. An H atom that splits off an arriving molecule on a metal is assumed not to return. The rate includes the wait for a molecule, so it can't exceed the collisions, and methods that all reach that limit may still differ on the barrier. Tunnelling, other conformers and a weakly bound molecule's free gliding are left out, so the spread isn't the whole error. These are single steps on an ideal face, and not rates of growth.", "celsius": [150, 250, 350], "pressures_Pa": {"precursor": 10, "inhibitor": 100, "co-reactant": 100}}, "surfaces": {"Ru(0001)": {"is": "bare Ru(0001)", "work_function_eV": {"r²SCAN+rVV10": 5.15}}, "Si₃N₄": {"is": "amorphous Si₃N₄ with 4.3 NH₂ and 4.3 NH per nm²", "note": "This is one patch of 1.2 nm² of one glass, whose sites differ from each other and from other patches'. Its top has tetrahedra that share an edge, which may be unusually reactive.", "slab's_band_edges_from_the_vacuum_eV": {"r²SCAN+rVV10": {"highest_filled": -4.53, "lowest_empty": -0.76}, "HSE06-D3(BJ)": {"highest_filled": -5.15, "lowest_empty": -0.75}}}}, "precursor_on_the_clean_surfaces": {"Ru(0001)": {"cell": "1.01 nm², 64 atoms before the gas, 3×3 k-points and 510 eV", "doubts": ["Some of these results are doubtful; see the notes after them."], "whole_molecule": {"held_by": "3 bonds between its Ru and the face's Ru and 8 bonds between its C and the face's Ru", "shortest_distances_Å": {"its Ru to the face's Ru": 2.62, "its C to the face's Ru": 2.16}, "its_most_stretched_bond": "Ru–C, by 91%", "bader_charge_of_the_bound_molecule_e": -0.93, "binding_energy_eV": {"r²SCAN+rVV10": -3.71, "rev-vdW-DF2": -3.01, "optB88-vdW": -2.71, "spread": "1.00 eV (27%)"}, "vibrations": "calculated", "desorption": {"log10_prefactor_per_second_at_250_C": 19.7, "log10_rate_constant_per_second": {"r²SCAN+rVV10": [-27.1, -18.2, -12.1], "rev-vdW-DF2": [-18.8, -11.4, -6.5], "optB88-vdW": [-15.1, -8.5, -4.0], "spread": [12.0, 9.7, 8.1]}}}, "fastest_reaction_by_r²SCAN+rVV10_at_250_C": {"equation": "Ru(dmpd)₂ → C₁₄H₂₁Ru* + H*, by C–H scission", "doubts": ["Some of these results are doubtful; see the notes after them."], "sort": "scission of one of its C–H bonds", "lengths_at_its_top_Å": {"C–H, parting": 1.42}, "bader_charge_of_the_gas's_atoms_at_its_end_e": -1.31, "barrier_eV": {"r²SCAN+rVV10": 0.06, "rev-vdW-DF2": 0.06, "optB88-vdW": 0.1, "spread": "0.04 eV"}, "top_eV": {"r²SCAN+rVV10": -3.65, "rev-vdW-DF2": -2.96, "optB88-vdW": -2.6, "spread": "1.05 eV (29%)"}, "reaction_energy_eV": {"r²SCAN+rVV10": -4.45, "rev-vdW-DF2": -3.7, "optB88-vdW": -3.37, "spread": "1.08 eV (24%)"}, "vibrations": "calculated", "notes_on_the_results": {"doubts": ["On its path the molecule comes near its periodic image, so the values include that contact.", "Its reaction energy is that of a lower form of the product, to which no way was calculated."]}}, "log10_rate_of_the_fastest_reaction_per_site_per_second": {"r²SCAN+rVV10": [4.2, 4.1, 4.1], "rev-vdW-DF2": [4.2, 4.1, 4.1], "optB88-vdW": [4.2, 4.1, 4.1], "spread": [0.0, 0.0, 0.0]}, "notes_on_the_results": {"doubts": ["The bound molecule comes within 2.5 Å of its periodic image, so its energy includes that contact.", "The bound molecule has a bond far longer than in the gas (Ru–C, by 91%), so it's only loosely called whole. Its binding, and the barriers that count from it, are those of a molecule that has already opened or partly come apart."]}}, "Si₃N₄": {"cell": "1.16 nm², 105 atoms before the gas, 1×1 k-points and 510 eV", "whole_molecule": {"held_by": "no bond or hydrogen bond, going by distances", "shortest_distances_Å": {"its C to the face's H": 2.33}, "bader_charge_of_the_bound_molecule_e": 0.01, "binding_energy_eV": {"r²SCAN+rVV10": -0.9, "rev-vdW-DF2": -0.74, "optB88-vdW": -1.03, "HSE06-D3(BJ)": -1.01, "ωB97M-V": -1.03, "spread": "0.29 eV (32%)"}, "vibrations": "calculated", "desorption": {"log10_prefactor_per_second_at_250_C": 17.7, "log10_rate_constant_per_second": {"r²SCAN+rVV10": [8.4, 10.2, 11.4], "rev-vdW-DF2": [10.2, 11.7, 12.6], "optB88-vdW": [6.8, 8.9, 10.3], "HSE06-D3(BJ)": [7.0, 9.1, 10.4], "ωB97M-V": [6.9, 9.0, 10.3], "spread": [3.4, 2.8, 2.3]}}}, "fastest_reaction_by_r²SCAN+rVV10_at_250_C": {"equation": "N–H* + Ru(dmpd)₂ → N–Ru(dmpd)* + Hdmpd", "doubts": ["Its rate, and any one energy for its whole equation, let the by-product leave as the product takes its settled form, which has more bonds to the face. No barrier to that was searched for, so the rate is an upper limit."], "sort": "exchange of its dmpd with the face's N–H", "lengths_at_its_top_Å": {"N–H, parting": 1.34, "H–C, forming": 1.38, "Ru–N, forming": 2.14}, "barrier_eV": {"r²SCAN+rVV10": 1.18, "rev-vdW-DF2": 1.12, "optB88-vdW": 1.09, "HSE06-D3(BJ)": 1.28, "ωB97M-V": 1.6, "spread": "0.51 eV (43%)"}, "top_eV": {"r²SCAN+rVV10": 0.29, "rev-vdW-DF2": 0.37, "optB88-vdW": 0.06, "HSE06-D3(BJ)": 0.27, "ωB97M-V": 0.58, "spread": "0.52 eV (179%)"}, "reaction_energy_with_the_by_product_in_the_gas_eV": {"r²SCAN+rVV10": 0.68, "rev-vdW-DF2": 0.73, "optB88-vdW": 0.5, "HSE06-D3(BJ)": 0.46, "ωB97M-V": 0.59, "spread": "0.27 eV (40%)"}, "vibrations": "calculated", "log10_prefactor_per_second_at_250_C": 11.7}, "log10_rate_of_the_fastest_reaction_per_site_per_second": {"r²SCAN+rVV10": [-5.3, -4.7, -4.3], "rev-vdW-DF2": [-6.4, -5.6, -5.0], "optB88-vdW": [-2.6, -2.5, -2.4], "HSE06-D3(BJ)": [-5.1, -4.5, -4.1], "ωB97M-V": [-8.8, -7.5, -6.7], "spread": [6.2, 5.0, 4.3]}}}, "inhibitor_on_the_clean_surfaces": {"Ru(0001)": {"cell": "1.01 nm², 64 atoms before the gas, 3×3 k-points and 510 eV", "whole_molecule": {"held_by": "1 bond between its N and the face's Ru", "shortest_distances_Å": {"its N to the face's Ru": 2.35}, "its_most_stretched_bond": "Si–N, by 5%", "bader_charge_of_the_bound_molecule_e": 0.03, "binding_energy_eV": {"r²SCAN+rVV10": -1.45, "rev-vdW-DF2": -1.1, "optB88-vdW": -1.15, "spread": "0.35 eV (24%)"}, "vibrations": "calculated", "desorption": {"log10_prefactor_per_second_at_250_C": 18.7, "log10_rate_constant_per_second": {"r²SCAN+rVV10": [1.7, 5.0, 7.2], "rev-vdW-DF2": [5.9, 8.4, 10.0], "optB88-vdW": [5.3, 7.9, 9.6], "spread": [4.2, 3.4, 2.8]}}}, "fastest_reaction_by_r²SCAN+rVV10_at_250_C": {"equation": "SiMe₃(NMe₂) → C₅H₁₄NSi* + H*, by C–H scission", "doubts": ["Some of these results are doubtful; see the notes after them."], "sort": "scission of one of its C–H bonds", "lengths_at_its_top_Å": {"C–H, parting": 1.45}, "bader_charge_of_the_gas's_atoms_at_its_end_e": -0.6, "barrier_eV": {"r²SCAN+rVV10": 0.3, "rev-vdW-DF2": 0.34, "optB88-vdW": 0.47, "spread": "0.17 eV (57%)"}, "top_eV": {"r²SCAN+rVV10": -1.16, "rev-vdW-DF2": -0.77, "optB88-vdW": -0.69, "spread": "0.47 eV (41%)"}, "reaction_energy_eV": {"r²SCAN+rVV10": -2.25, "rev-vdW-DF2": -1.81, "optB88-vdW": -1.68, "spread": "0.57 eV (25%)"}, "vibrations": "calculated", "log10_prefactor_per_second_at_250_C": 12.0, "notes_on_the_results": {"doubts": ["Its reaction energy is that of a lower form of the product, to which no way was calculated."]}}, "log10_rate_of_the_fastest_reaction_per_site_per_second": {"r²SCAN+rVV10": [5.4, 5.3, 5.3], "rev-vdW-DF2": [5.4, 5.3, 5.1], "optB88-vdW": [5.4, 5.2, 4.7], "spread": [0.0, 0.1, 0.6]}, "other_reactions": [{"equation": "SiMe₃(NMe₂) → SiMe₃* + NMe₂*", "doubts": ["Some of these results are doubtful; see the notes after them."], "r²SCAN+rVV10": {"reaction_energy_eV": -2.14}, "notes_on_the_results": {"doubts": ["No path was found.", "On its path the molecule comes near its periodic image, so the values include that contact.", "Its reaction energy is that of a lower form of the product, to which no way was calculated."]}}]}, "Si₃N₄": {"cell": "1.16 nm², 105 atoms before the gas, 1×1 k-points and 510 eV", "whole_molecule": {"held_by": "1 hydrogen bond between its N and the face's H", "shortest_distances_Å": {"its N to the face's H": 2.12}, "bader_charge_of_the_bound_molecule_e": 0.01, "binding_energy_eV": {"r²SCAN+rVV10": -0.71, "rev-vdW-DF2": -0.63, "optB88-vdW": -0.85, "HSE06-D3(BJ)": -0.76, "ωB97M-V": -0.79, "spread": "0.22 eV (31%)"}, "vibrations": "calculated", "desorption": {"log10_prefactor_per_second_at_250_C": 17.7, "log10_rate_constant_per_second": {"r²SCAN+rVV10": [10.6, 12.0, 12.9], "rev-vdW-DF2": [11.5, 12.8, "at once"], "optB88-vdW": [9.0, 10.7, 11.8], "HSE06-D3(BJ)": [10.0, 11.5, 12.5], "ωB97M-V": [9.7, 11.3, 12.3], "spread": [2.5, 2.1, null]}}}, "fastest_reaction_by_r²SCAN+rVV10_at_250_C": {"equation": "N–H* + SiMe₃(NMe₂) → N–SiMe₃* + HNMe₂", "sort": "exchange of its NMe₂ with the face's N–H", "lengths_at_its_top_Å": {"N–H, parting": 1.58, "H–N, forming": 1.1, "Si–N, forming": 2.41}, "barrier_eV": {"r²SCAN+rVV10": 1.38, "rev-vdW-DF2": 1.32, "optB88-vdW": 1.37, "HSE06-D3(BJ)": 1.37, "ωB97M-V": 1.45, "spread": "0.13 eV (9%)"}, "top_eV": {"r²SCAN+rVV10": 0.67, "rev-vdW-DF2": 0.69, "optB88-vdW": 0.52, "HSE06-D3(BJ)": 0.61, "ωB97M-V": 0.66, "spread": "0.17 eV (25%)"}, "reaction_energy_with_the_by_product_in_the_gas_eV": {"r²SCAN+rVV10": -0.42, "rev-vdW-DF2": -0.34, "optB88-vdW": -0.43, "HSE06-D3(BJ)": -0.54, "ωB97M-V": -0.44, "spread": "0.20 eV (48%)"}, "desorption_barrier_of_the_by_product_eV": {"r²SCAN+rVV10": 0.5, "rev-vdW-DF2": 0.45, "optB88-vdW": 0.59, "HSE06-D3(BJ)": 0.53, "ωB97M-V": 0.55, "spread": "0.14 eV (28%)"}, "vibrations": "calculated", "log10_prefactor_per_second_at_250_C": 11.4}, "log10_rate_of_the_fastest_reaction_per_site_per_second": {"r²SCAN+rVV10": [-9.9, -8.2, -7.1], "rev-vdW-DF2": [-10.1, -8.4, -7.2], "optB88-vdW": [-8.0, -6.8, -5.9], "HSE06-D3(BJ)": [-9.2, -7.7, -6.6], "ωB97M-V": [-9.8, -8.1, -7.0], "spread": [2.1, 1.6, 1.3]}}}, "inhibitor_layers": {"Ru(0001)": {"form": "a layer of SiC₅H₁₄N from SiMe₃(NMe₂), held by C–Ru and N–Ru bonds (SiMe₃(NMe₂) → SiC₅H₁₄N* + ½ H₂)", "molecules_in_the_cell": 3, "molecules_per_nm2": 1.9, "height_Å": 5.4, "bonds_to_the_face": {"C–Ru": {"for_each_molecule": 3.0, "mean_Å": 2.33}, "N–Ru": {"for_each_molecule": 1.0, "mean_Å": 2.34}}, "share_of_the_face_hidden_from_above": 0.8, "widest_opening_from_above_Å": 1.8, "widest_opening_with_one_missing_Å": 7.6, "energy_of_adding_the_first_eV": {"r²SCAN+rVV10": -1.65, "rev-vdW-DF2": -1.35, "optB88-vdW": -1.29, "spread": "0.36 eV (22%)"}, "loss_by_heat": {"equation": "C₅H₁₄NSi* → CH₂* + C₄H₁₂NSi*", "doubts": ["Only the scission of one of each molecule's Si–C bonds was searched. Its other bonds may part far sooner.", "Some of these results are doubtful; see the notes after them."], "top_eV": {"r²SCAN+rVV10": 0.25, "rev-vdW-DF2": 0.23, "optB88-vdW": 0.3, "spread": "0.07 eV (28%)"}, "reaction_energy_eV": {"r²SCAN+rVV10": -0.73, "rev-vdW-DF2": -0.68, "optB88-vdW": -0.59, "spread": "0.14 eV (19%)"}, "vibrations": "calculated and estimated", "log10_rate_of_crossing_its_top_per_molecule_per_second": {"r²SCAN+rVV10": [10.1, 10.6, 11.0], "rev-vdW-DF2": [10.3, 10.8, 11.1], "optB88-vdW": [9.4, 10.1, 10.5], "spread": [0.9, 0.7, 0.6]}, "notes_on_the_results": {"doubts": ["By r²SCAN+rVV10 at 250 °C its product mostly falls back, so its rate of crossing is an upper limit on its decomposing by this path.", "Another proposed path, which might be lower, came to nothing in DFT.", "In C₅H₁₄NSi* → CH₂* + C₄H₁₂NSi* nothing was followed to the gas. Its products were reached by no joined path, and may still lie far above their lowest places. So the molecule may decompose nearly as fast as it crosses that top.", "Its reaction energy is that of a lower form of the product, to which no way was calculated."]}}, "loss_by_H₂": {"equation": "C₅H₁₄NSi* + H₂ → SiMe₃(NMe₂) + H*", "doubts": ["Some of these results are doubtful; see the notes after them."], "top_eV": {"r²SCAN+rVV10": -0.13, "rev-vdW-DF2": 0.01, "optB88-vdW": 0.06, "spread": "0.19 eV (146%)"}, "reaction_energy_with_the_by_product_in_the_gas_eV": {"r²SCAN+rVV10": 0.61, "rev-vdW-DF2": 0.45, "optB88-vdW": 0.54, "spread": "0.16 eV (26%)"}, "vibrations": "calculated", "log10_rate_per_molecule_per_second": {"r²SCAN+rVV10": [-1.6, 2.5, 4.5], "rev-vdW-DF2": [1.6, 3.6, 3.9], "optB88-vdW": [2.0, 3.4, 3.5], "spread": [3.6, 1.1, 1.0]}, "notes_on_the_results": {"doubts": ["Its path passes through a minimum at -1.14 eV in r²SCAN+rVV10, and its rate includes the wait there, with another state's vibrations standing in for that minimum's.", "This is of H₂'s binding. The face has rearranged under the bound molecule, in that 2 of its Ru–C and 1 of its Ru–H bonds parted. The binding includes that, and no barrier to it was searched for.", "This is of H₂'s binding. The bound molecule has a bond far longer than in the gas (H–H, by 31%), so it's only loosely called whole.", "The layer is crowded, in that its weakest molecule gains 0.4 eV less than a lone one in r²SCAN+rVV10. Any one molecule's loss can relieve that, so a fast loss may only thin the layer."]}}}, "Si₃N₄": {"no_layer": "No layer was built, since by r²SCAN+rVV10 the whole molecule leaves within a second even at 100 °C, and no reaction that was found would leave a lasting product within an hour at 1 kPa and up to 400 °C."}}, "precursor_on_a_full_layer": {"Ru(0001)": {"note": "These take the layer as given, though r²SCAN+rVV10 doesn't show it to stay at 150 or 250 or 350 °C.", "cell": "1.57 nm², with 163 atoms in the slab and its layer, 2×2 k-points and a cutoff of 510 eV", "whole_molecule": {"held_by": "no bond or hydrogen bond, going by distances", "shortest_distances_Å": {"its C to an inhibitor's H": 2.59}, "height_of_its_Ru_above_the_undisturbed_layer's_highest_heavy_atom_Å": 2.5, "bader_charge_of_the_bound_molecule_e": 0.0, "binding_energy_eV": {"r²SCAN+rVV10": -0.7, "rev-vdW-DF2": -0.6, "optB88-vdW": -0.85, "spread": "0.25 eV (36%)"}, "vibrations": "estimated", "desorption": {"log10_rate_constant_per_second": {"r²SCAN+rVV10": [11.9, "at once", "at once"], "rev-vdW-DF2": ["at once", "at once", "at once"], "optB88-vdW": [10.2, 11.9, 13.0]}}}, "fastest_reaction_by_r²SCAN+rVV10_at_250_C": {"equation": "Ru(dmpd)₂ → C₁₄H₂₁Ru* + H*, by C–H scission", "doubts": ["Some of these results are doubtful; see the notes after them."], "sort": "scission of one of its C–H bonds", "lengths_at_its_top_Å": {"C–H, parting": 1.49}, "barrier_eV": {"r²SCAN+rVV10": 1.27, "rev-vdW-DF2": 1.64, "optB88-vdW": 1.7, "spread": "0.43 eV (34%)"}, "top_eV": {"r²SCAN+rVV10": 0.57, "rev-vdW-DF2": 1.04, "optB88-vdW": 0.85, "spread": "0.47 eV (82%)"}, "reaction_energy_eV": {"r²SCAN+rVV10": -0.12, "rev-vdW-DF2": 0.31, "optB88-vdW": 0.02, "spread": "0.43 eV (358%)"}, "vibrations": "estimated", "log10_prefactor_per_second_at_250_C": 12.2, "notes_on_the_results": {"doubts": ["By r²SCAN+rVV10 at 250 °C its H could return within a second, so its rate holds only if that H is carried off.", "Its saddle wasn't followed down to the reactants and the products.", "The search moved inhibitors by up to 3.9 Å across the face, and the energies include that. No barrier to those moves was calculated, so the layer may block more than this shows."]}}, "log10_rate_of_the_fastest_reaction_per_site_per_second": {"r²SCAN+rVV10": [-7.5, -6.6, -6.0], "rev-vdW-DF2": [-13.1, -11.2, -9.8], "optB88-vdW": [-10.8, -9.3, -8.3], "spread": [5.6, 4.6, 3.8]}}}, "precursor_on_a_layer_with_one_molecule_missing": {"Ru(0001)": {"note": "These take the layer as given, though r²SCAN+rVV10 doesn't show it to stay at 150 or 250 or 350 °C.", "cell": "1.57 nm², with 142 atoms in the slab and its layer, 2×2 k-points and a cutoff of 510 eV", "doubts": ["Some of these results are doubtful; see the notes after them."], "not_searched": ["No further reaction was searched, since in the learned potential the precursor reacts freely with the face itself."], "whole_molecule": {"held_by": "bonding of its Ru to the face's Ru and bonding of its C to the face's Ru", "shortest_distances_Å": {"its C to the face's Ru": 2.15, "its Ru to the face's Ru": 2.62}, "height_of_its_Ru_above_the_undisturbed_layer's_highest_heavy_atom_Å": -2.3, "bader_charge_of_the_bound_molecule_e": -1.0, "binding_energy_eV": {"r²SCAN+rVV10": -2.16, "rev-vdW-DF2": -1.58, "optB88-vdW": -1.63, "spread": "0.58 eV (27%)"}, "vibrations": "estimated", "desorption": {"log10_prefactor_per_second_at_250_C": 20.4, "log10_rate_constant_per_second": {"r²SCAN+rVV10": [-5.6, -0.6, 2.8], "rev-vdW-DF2": [1.3, 5.0, 7.4], "optB88-vdW": [0.7, 4.5, 7.0], "spread": [6.9, 5.6, 4.6]}}}, "fastest_reaction_by_r²SCAN+rVV10_at_250_C": {"equation": "Ru(dmpd)₂ → C₁₄H₂₁Ru* + H*, by C–H scission", "doubts": ["Some of these results are doubtful; see the notes after them."], "sort": "scission of one of its C–H bonds", "lengths_at_its_top_Å": {"C–H, parting": 1.4}, "barrier_eV": {"r²SCAN+rVV10": 0.07, "rev-vdW-DF2": 0.06, "optB88-vdW": 0.1, "spread": "0.04 eV"}, "top_eV": {"r²SCAN+rVV10": -2.09, "rev-vdW-DF2": -1.53, "optB88-vdW": -1.53, "spread": "0.56 eV (27%)"}, "reaction_energy_eV": {"r²SCAN+rVV10": -2.74, "rev-vdW-DF2": -2.15, "optB88-vdW": -2.19, "spread": "0.59 eV (22%)"}, "vibrations": "estimated", "notes_on_the_results": {"doubts": ["The search moved inhibitors by up to 2.6 Å across the face, and the energies include that. No barrier to those moves was calculated, so the layer may block more than this shows."]}}, "log10_rate_of_the_fastest_reaction_per_site_per_second": {"r²SCAN+rVV10": [4.2, 4.1, 4.1], "rev-vdW-DF2": [4.2, 4.1, 4.1], "optB88-vdW": [4.2, 4.1, 4.1], "spread": [0.0, 0.0, 0.0]}, "notes_on_the_results": {"doubts": ["The search moved inhibitors by up to 2.6 Å across the face, and the energies include that. No barrier to those moves was calculated, so the layer may block more than this shows."]}}}, "comparison": {"about": "These are calculated steps on ideal slabs, and no forecast of whether or where a film grows, even where the methods agree. A rule that we built on such steps called 22 of 50 published cases of selective deposition rightly (44%), where always saying “no selectivity” gets 25. What follows comes from the same states as the rates above. The precursor's uptake is how often an empty site gains it for at least a second. Where the bound molecule stays that long, every collision is assumed to count, less any that a calculated saddle before that state turns back. Otherwise it's the collisions times the chance of its likeliest reaction that leaves its central atom there. It has a range where a product can fall back or carry that atom off, or where the whole molecule, if it ignored its neighbours, would fill most sites but leaves within a second, as the further step that uses that state up takes a second or no time. Where r²SCAN+rVV10 has a by-product leave within that second, its calculated exit is the further step, and gives no range. By our own criterion the inhibitor stays where a lone molecule takes the layer's form within 100 s at 100 Pa, and then can't return to the gas within a second. A form that loses an H to a metal, or an acidic one to a bare metallic nitride's N or a metal's adsorbed O (whose hop to the metal is assumed), stays instead unless it's over 0.2 eV uphill in free energy, with that H adsorbed or gone as H₂ at 0.1 Pa, and always where we lack the H's energy. The layer is then taken to be complete, unless heat removes one of its molecules, or takes one over the top of a scission on a metal (other than a β hydrogen's), within a second, which may only thin it, and the precursor then has no rate. Nor has it where a form that wouldn't last crosses such a top, or loses one of two fragments other than H, sooner than it returns to the gas. Otherwise, where no form stays the surface is taken to be clean, though a few molecules may still break there, and where only another form does, whose layer wasn't calculated, the precursor has no rate. A layer is full by our own cut-off on what a further molecule gains, and a missing molecule's site is as it was before the inhibitor came. Further bonds, cross-links and reactions of a molecule's leftover ligands are left out, and only a few sorts of loss were searched. A form that has given off a by-product is assumed not to return, though on a hydroxylated oxide it might, by taking a neighbouring OH's proton.", "the_inhibitor's_fate": {"Ru(0001)": {"note": "These leave out a possible way of decomposing, which wasn't searched.", "r²SCAN+rVV10": ["thins or decomposes", "thins or decomposes", "thins or decomposes"], "rev-vdW-DF2": ["thins or decomposes", "thins or decomposes", "thins or decomposes"], "optB88-vdW": ["thins or decomposes", "thins or decomposes", "thins or decomposes"]}, "Si₃N₄": {"r²SCAN+rVV10": ["reacts too slowly to stay", "reacts too slowly to stay", "reacts too slowly to stay"], "rev-vdW-DF2": ["reacts too slowly to stay", "reacts too slowly to stay", "reacts too slowly to stay"], "optB88-vdW": ["reacts too slowly to stay", "reacts too slowly to stay", "reacts too slowly to stay"], "HSE06-D3(BJ)": ["reacts too slowly to stay", "reacts too slowly to stay", "reacts too slowly to stay"], "ωB97M-V": ["reacts too slowly to stay", "reacts too slowly to stay", "reacts too slowly to stay"]}}, "log10_of_the_precursor's_uptake_on_Ru(0001)_over_that_on_Si₃N₄": {"without the inhibitor": {"r²SCAN+rVV10": [9.5, 8.9, 8.4], "rev-vdW-DF2": [10.6, 9.7, 9.1], "optB88-vdW": [6.8, 6.7, 6.5], "spread": [3.8, 3.0, 2.6]}}, "at_250_C": {"the inhibitor": "By r²SCAN+rVV10, on Ru(0001) the inhibitor thins or decomposes, and on Si₃N₄ it reacts too slowly to stay. On Ru(0001) heat breaks up a better-held molecule of the layer in very roughly 10^-11 s (C₅H₁₄NSi* → CH₂* + C₄H₁₂NSi*, -0.7 eV), though its fragments may rejoin. What that leaves can differ from the calculated gap. On Ru(0001) H₂ removes a better-held molecule of the layer in about 10^-3 s (C₅H₁₄NSi* + H₂ → SiMe₃(NMe₂) + H*, +0.6 eV), which may only thin it, as it's crowded. What that leaves can differ from the calculated gap.", "without the inhibitor": "By r²SCAN+rVV10, on Ru(0001) the precursor binds by 3.7 eV and stays, and is assumed to be taken up at every collision, which is an upper limit, as any barrier on its way in is left out. On Ru(0001) its bound state already has a bond far longer than in the gas, and so is partly reacted. On Si₃N₄ the precursor is taken up by reacting (N–H* + Ru(dmpd)₂ → N–Ru(dmpd)* + Hdmpd), at about 10^-5 s⁻¹. On Si₃N₄ part of that reaction's way has no calculated top, so the rate may be too high. Its calculated uptake is at least tenfold faster on Ru(0001) by all 3 methods."}}, "run_times": {"about": "Measured hours of all the calculations that this pair draws on, most of which other records share. A card is a GPU.", "programs": ["dft", "dft", "PET-MAD-S 1.6.0", "simple-dftd3 1.7"], "r²SCAN+rVV10": {"core_hours": 1637.06}, "rev-vdW-DF2": {"core_hours": 155.96}, "optB88-vdW": {"core_hours": 164.22}, "HSE06-D3(BJ)": {"core_hours": 13.25, "card_hours": 0.03}, "ωB97M-V": {"core_hours": 49.66, "card_hours": 0.06}, "searches, and other runs": {"core_hours": 510.88, "card_hours": 0.15}}}